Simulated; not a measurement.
{"formula": "C11H11Cl4N3OPd", "space_group": "P-1", "property": "Bader charges", "method": {"name": "r²SCAN+rVV10, with Bader's analysis of the density", "program": "our DFT code", "known_error": "In our tests on over 100 crystals, our DFT code's and VASP's mean charges of an element differed by 0.01 e in the median, and by about 0.3 e at most, in perchlorates, where our DFT code's match a calculation with all the electrons."}, "notes": ["Sites are numbered by element in the order of the structure's list, and are given only where an element's atoms differ by 0.05 e or more.", "A Bader charge is not an oxidation state: in a salt it's usually smaller, and in an alloy it also counts how the atoms share the space.", "Our own script averages the atoms' charges, and gives any maximum of the density on a bond between two like atoms of a non-metal or metalloid to those atoms."], "caution": "The crystal's structure or ground state is in some doubt; see the notes after the results.", "values": {"mean_charges_e": {"Pd": 0.66, "C": 0.37, "O": -1.19, "N": -1.35, "H": 0.25, "Cl": -0.56}, "charges_of_unlike_sites_e": {"C1": 0.47, "C2": 0.46, "C3": 0.02, "C4": 0.49, "C5": 0.03, "C6": 0.54, "C7": -0.02, "C8": 0.07, "C9": 0.45, "C10": 0.02, "C11": 1.54, "H1": 0.17, "H2": 0.51, "H3": 0.52, "H4": 0.17, "H5": 0.16, "H6": 0.15, "H7": 0.13, "H8": 0.18, "H9": 0.17, "H10": 0.47, "H11": 0.12}, "mean_basin_volumes_Å3": {"Pd": 17.5, "C": 9.2, "O": 17.1, "N": 13.3, "H": 4.6, "Cl": 30.2}}, "structure": {"cell": {"a": 6.827, "b": 8.078, "c": 13.589, "alpha": 103.35, "beta": 93.06, "gamma": 105.91}, "sites": [["Pd", "2i", 0.0329, 0.3119, 0.2658], ["C", "2i", 0.1668, 0.3215, 0.9514], ["C", "2i", 0.224, 0.9734, 0.4881], ["C", "2i", 0.2343, 0.4886, 0.017], ["C", "2i", 0.3008, 0.7996, 0.5932], ["C", "2i", 0.3198, 0.1268, 0.5615], ["C", "2i", 0.3256, 0.2046, 0.0659], ["C", "2i", 0.3476, 0.514, 0.1106], ["C", "2i", 0.4001, 0.9488, 0.6696], ["C", "2i", 0.409, 0.1165, 0.6547], ["C", "2i", 0.393, 0.3697, 0.1356], ["C", "2i", 0.4223, 0.7027, 0.1747], ["O", "2i", 0.4195, 0.8248, 0.1367], ["N", "2i", 0.2152, 0.1862, 0.9779], ["N", "2i", 0.2154, 0.8144, 0.5056], ["N", "2i", 0.5024, 0.2753, 0.726], ["H", "2i", 0.0789, 0.2907, 0.8773], ["H", "2i", 0.1453, 0.7023, 0.448], ["H", "2i", 0.1727, 0.0617, 0.9267], ["H", "2i", 0.1546, 0.972, 0.414], ["H", "2i", 0.2036, 0.6002, -0.0052], ["H", "2i", 0.2915, 0.666, 0.5981], ["H", "2i", 0.3259, 0.254, 0.5463], ["H", "2i", 0.3576, 0.0866, 0.0783], ["H", "2i", 0.4691, 0.9352, 0.7393], ["H", "2i", 0.4749, 0.6142, 0.301], ["H", "2i", 0.4878, 0.3817, 0.2048], ["Cl", "2i", 0.041, 0.4171, 0.7081], ["Cl", "2i", 0.0833, 0.0349, 0.2439], ["Cl", "2i", 0.2005, 0.7971, 0.88], ["Cl", "2i", 0.2893, 0.4277, 0.4035]], "relaxed_in": "r²SCAN+rVV10", "starting_structure": "a measured one from the Crystallography Open Database"}, "ground_state": {"method": "r²SCAN+rVV10", "program": "our DFT code", "energy_above_hull_meV_per_atom": 201, "magnetic_order": "none"}, "notes_on_the_results": {"notes": ["The remaining notes are on the crystal's structure and ground state.", "In our tests on crystals of molecules, so narrow a gap in r²SCAN+rVV10 was typically 25 to 40% narrower than HSE06's."]}, "run_times": {"this_property": ["Our DFT code, r²SCAN+rVV10 single point with Bader charges (62 atoms, 64 k-points): 25 s on 16 vCPUs (AMD EPYC)."]}}